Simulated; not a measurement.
{"formula": "SrTiF5", "space_group": "C2/c", "property": "electric field gradients and quadrupole couplings", "method": {"name": "r²SCAN+U (U = 1.4 eV on Ti)", "program": "dft", "known_error": "In our tests on 74 crystals, none a known magnet or with a U, 83 quadrupole couplings lay typically 10% from the measured ones, but small ones can be far off, and in four salts with nearly degenerate d orbitals Fe's Mössbauer splittings were mostly 1.6 to 3 times too large."}, "notes": ["The gradients are for atoms at rest. Vzz is the tensor's principal value of largest size. A coupling is the size of eQVzz/h, for the isotope's tabulated quadrupole moment Q (Stone, IAEA, INDC(NDS)-0833, 2021). A site's number counts its element's sites in the structure's order.", "The gradients are those of the magnetic state, whose order, uneven filling of the orbitals or slight distortion can give a site a gradient or an asymmetry that the structure's symmetry forbids. Where it makes a site's atoms differ, the largest is given. An NQR line leaves out the hyperfine field of that order, which would split it.", "The remaining notes are on the crystal's structure and ground state.", "In our tests on five chlorides and bromides, the gap in r²SCAN with a U was up to 1.5 eV too narrow. We have tested no fluoride, whose gap may be several eV too narrow.", "r²SCAN+U can choose the wrong magnetic order, or give one to a crystal that really has none.", "A U can give moments to a compound with one d electron that really has none, as it does the metal SrVO₃, and VO₂, whose ions really pair."], "caution": "Some of these results are doubtful; see the notes after them.", "values": {"sites": {"Sr": {"Vzz_1e21_V_per_m2": -5.24, "asymmetry": 0.3, "isotope": "87Sr", "quadrupole_coupling_size_MHz": 38.6, "highest_NQR_line_MHz": 6.39}, "Ti": {"Vzz_1e21_V_per_m2": -3.81, "asymmetry": 0.21, "Vzz_axis": "at 78° to its shortest bond (to F)", "isotope": "49Ti", "quadrupole_coupling_size_MHz": 22.8, "highest_NQR_line_MHz": 4.86}, "F1": {"Vzz_1e21_V_per_m2": 6.38, "asymmetry": 0.79}, "F2": {"Vzz_1e21_V_per_m2": 3.83, "asymmetry": 0.9}, "F3": {"Vzz_1e21_V_per_m2": 5.3, "asymmetry": 0.69}}}, "structure": {"cell": {"a": 6.808, "b": 7.237, "c": 7.594, "beta": 96.72}, "sites": [["Sr", "4e", 0, 0.485, 0.25], ["Ti", "4a", 0, 0, 0], ["F", "4e", 0, 0.1229, 0.25], ["F", "8f", 0.1125, 0.2128, 0.6177], ["F", "8f", 0.2172, 0.4321, 0.0176]], "relaxed_in": "r²SCAN+U (U = 1.4 eV on Ti)", "starting_structure": "a calculated one from the Alexandria database"}, "ground_state": {"method": "r²SCAN+U", "program": "dft", "energy_above_hull_meV_per_atom": 31, "magnetic_order": "antiferromagnetic", "kind_of_order_is_decided_in_this_method": false}, "notes_on_the_results": {"notes": ["Where the asymmetry is near 1, Vzz's sign and axis say little.", "The remaining notes are on the crystal's structure and ground state.", "Another structure of this formula, one from the Materials Project in space group P2_1/c, lies 26 meV per atom below the crystal.", "The magnetic order is undecided, since the lowest states are too close to rank with confidence.", "The gap depends on the order: in r²SCAN+U and on the same k-points, another state, with a net moment of 1.0 μB per formula unit, has a gap that is 0.13 eV narrower.", "The electrons with a U may settle in several states, and this is the lowest that a search found in this cell."]}, "run_times": {"this_property": ["r²SCAN+U single point with electric field gradients (14 atoms, 216 k-points, spin-polarised): 31 s on 16 vCPUs (AMD EPYC)."]}}